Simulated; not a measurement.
{"formula": "CsCrVI6", "space_group": "P312", "property": "magnetic ground state among collinear orders", "method": {"name": "r²SCAN+U+rVV10 (U = 1 eV on Cr and 1 eV on V)", "program": "dft", "known_error": "On oxides and halides with a U in our tests, it told rightly whether a magnet has a net moment or is an antiferromagnet in 158 of 184, missed measured ordered moments by 0.3 μB on average, and gave an order to 10 of 11 that really have none. Its competing phases and elements may have used any of our builds. Put on one zero, their energies agreed within 0.13 meV per atom in nine of ten, but about one magnetic run in fifty ended in another state."}, "notes": ["The moments are spins alone, and a site's is that within a sphere whose radius is about 0.4 of its atom's shortest bond.", "The values with spin–orbit coupling rest on a further run, with no atom moved and the spins started along c. All the others leave it out.", "In our tests on five chlorides and bromides, the gap in r²SCAN with a U was up to 1.5 eV too narrow."], "caution": "Some of these results are doubtful; see the notes after them.", "values": {"magnetic_order": "ferromagnetic", "kind_of_order_is_decided_in_this_method": false, "net_moment_μB_per_formula_unit": 6.0, "magnetisation_T": 0.18, "site_moments_μB": {"Cr": 3.24, "V": 2.65, "I": -0.06}, "with_spin_orbit": {"sizes_of_spin_moments_μB": {"Cr": 3.25, "V": 2.65}, "net_spin_moment_μB_per_formula_unit": 6.02}, "without_it_on_the_same_k_points": {"sizes_of_spin_moments_μB": {"Cr": 3.24, "V": 2.65}, "net_spin_moment_μB_per_formula_unit": 6.0}, "list_of_orders": [{"order": "parallel spins", "energy_meV_per_magnetic_atom": 0}, {"order": "spins opposed in none of the Cr–V pairs at 4.14 Å and all of the Cr–Cr pairs at 8.69 Å", "energy_meV_per_magnetic_atom": 0.0}, {"order": "spins opposed in 1/3 of the Cr–V pairs at 4.14 Å and all of the Cr–Cr pairs at 8.69 Å", "energy_meV_per_magnetic_atom": 12.4}, {"order": "spins opposed in all of the Cr–V pairs at 4.14 Å and all of the Cr–Cr pairs at 8.69 Å", "energy_meV_per_magnetic_atom": 33}, {"order": "Cr opposed to V (spins opposed in all of the Cr–V pairs at 4.14 Å and none of the Cr–Cr pairs at 8.69 Å)", "energy_meV_per_magnetic_atom": 33}]}, "structure": {"cell": {"a": 7.176, "c": 8.693}, "sites": [["Cs", "1a", 0, 0, 0], ["Cr", "1d", "1/3", "2/3", 0.5], ["V", "1f", "2/3", "1/3", 0.5], ["I", "6l", 0.0087, 0.3635, 0.6825]], "relaxed_in": "r²SCAN+U+rVV10 (U = 1 eV on Cr and 1 eV on V)", "starting_structure": "a calculated one from the Alexandria database"}, "ground_state": {"method": "r²SCAN+U+rVV10", "program": "dft", "energy_above_hull_meV_per_atom": 66}, "notes_on_the_results": {"notes": ["By their coarse meshes of k-points, the list's energies can be several meV off.", "The magnetic order is undecided, since the lowest states are too close to rank with confidence. One of them has opposed spins and no net moment, and the values are for another.", "This is the lowest state found from eight collinear starts. The list's distances and energies, per Cr or V atom, are from rougher runs with fewer k-points, on the structure relaxed from parallel spins. With the full k-points, and relaxed only where that promised a gain, the best other state lies within 0.1 meV per Cr or V atom of it. The list leaves out further states, from +12.5 up."]}}